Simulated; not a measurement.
{"formula": "Hf2NbSn", "space_group": "P4/mmm", "property": "Bader charges", "method": {"name": "r²SCAN, with Bader's analysis of the density", "program": "our DFT code", "known_error": "In our tests on over 100 crystals, our DFT code's and VASP's mean charges of an element differed by 0.01 e in the median, and by about 0.3 e at most, in perchlorates, where our DFT code's match a calculation with all the electrons."}, "notes": ["A Bader charge is not an oxidation state: in a salt it's usually smaller, and in an alloy it also counts how the atoms share the space.", "Our own script averages the atoms' charges, and gives any maximum of the density on a bond between two like atoms of a non-metal or metalloid to those atoms.", "Electrons between the atoms, as in an electride, count as an atom's unless the density has a maximum there.", "The values leave out spin–orbit coupling."], "structure": {"cell": {"a": 3.603, "c": 6.39}, "sites": [["Hf", "2g", 0, 0, 0.2383], ["Nb", "1c", 0.5, 0.5, 0], ["Sn", "1d", 0.5, 0.5, 0.5]], "relaxed_in": "r²SCAN", "starting_structure": "a calculated one from the Open Quantum Materials Database"}, "values": {"mean_charges_e": {"Hf": 0.82, "Nb": -0.42, "Sn": -1.22}, "mean_basin_volumes_Å3": {"Hf": 17.5, "Nb": 21.4, "Sn": 26.6}}, "ground_state": {"method": "r²SCAN", "program": "our DFT code", "energy_above_hull_meV_per_atom": 6, "magnetic_order": "none"}, "run_times": {"this_property": ["Our DFT code, r²SCAN single point with Bader charges (4 atoms, 2,592 k-points): 26 s on 4 vCPUs (AMD EPYC)."]}}